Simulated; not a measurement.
{"formula": "Sb2TeS5", "space_group": "Cmcm", "property": "lattice thermal conductivity", "of": {"temperature_K": 300}, "method": {"name": "harmonic phonons by finite displacements in r²SCAN+rVV10", "program": "Our DFT code for the forces and phonopy 4.13 for the interpolation, with our own scripts for the force constants and sums", "known_error": "In our tests of r²SCAN, 11 of 136 crystals with a measured structure had an imaginary mode, and in 7 crystals whose lowest mode was at 20i to 73i cm⁻¹, VASP's lay within 9 cm⁻¹ of it."}, "notes": ["Wavevectors q are in the reciprocal axes of the conventional cell. After ≡ comes the shortest equivalent one.", "The values leave out spin–orbit coupling.", "The remaining notes are on the crystal's structure and ground state.", "Without spin–orbit coupling, a narrow gap in r²SCAN+rVV10 of a compound of Sb, Te, Hg or Tl can be too wide as well as too narrow."], "caution": "Some of these results are doubtful; see the notes after them.", "values": {"conductivity_W_per_m_K": null}, "structure": {"cell": {"a": 5.376, "b": 14.383, "c": 12.362}, "sites": [["Sb", "8f", 0, 0.1677, 0.0648], ["Te", "4c", 0, 0.8305, 0.25], ["S", "4c", 0, 0.289, 0.25], ["S", "8f", 0, 0.0589, 0.609], ["S", "8f", 0, 0.3082, 0.5488]], "relaxed_in": "r²SCAN+rVV10", "starting_structure": "a calculated one from the Alexandria database"}, "ground_state": {"method": "r²SCAN+rVV10", "program": "our DFT code", "energy_above_hull_meV_per_atom": 120, "magnetic_order": "none"}, "notes_on_the_results": {"notes": ["No conductivity was calculated, since the Boltzmann equation needs every phonon to be real.", "There are imaginary modes at 4 of the 6 wavevectors that were calculated. The lowest calculated mode is 203i cm⁻¹ at the zone-boundary point q = (1, 0, 0) ≡ (0, 1, 0). It has 76% of its kinetic energy on S and 23% on Te, and moves the atoms mostly along a. S moves furthest. So the crystal would distort at 0 K, unless zero-point motion prevents it. Heat can make such a structure stable, which harmonic phonons can't show."]}, "run_times": {"this_property": ["Our DFT code, r²SCAN+rVV10 single point, 66 runs: from 14 s (16 atoms, 128 k-points) to 2.3 min (32 atoms, 64 k-points) on 16 vCPUs (AMD EPYC), summing to 74 min.", "Our DFT code, r²SCAN DFPT permittivity and Born charges with their ground state (16 atoms, 80 k-points, 675-point k-mesh for the density and further k-points of its own for the field's response): 17 s on one H100 GPU.", "phonopy, phonon spectrum and thermal properties from given force constants (16 atoms): 6 s on 4 vCPUs (Intel Xeon).", "phonopy, phonon density of states from given force constants (16 atoms): 2 s on 4 vCPUs (Intel Xeon).", "Together these used 20 vCPU-hours and 17 s of an H100."]}}